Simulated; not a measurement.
{"property": "core-level binding energies and their shifts (XPS)", "surface": "amorphous HfO₂ with 6.7 OH per nm²", "species": "EtI (iodoethane), adsorbed whole. Its I is bonded to 1 Hf of the surface.", "structure_from": "r²SCAN+rVV10 in our DFT code relaxed it, after a search with a learned potential. It's the lowest structure found in which the adsorbate stays whole, and its reactions, which may lead lower, weren't searched for. In that functional it lies at -0.84 eV from the clean slab and the free adsorbate.", "series": ["Core levels after adsorption of ethyl compounds, EtX, on amorphous HfO₂ with 6.7 OH per nm², changing the head group X", "Core levels after adsorption of EtI on hydroxylated amorphous oxides, changing the oxide"], "slab": "The slab was cut from a glass that the learned potential PET-MAD-S 1.6 quenched from the melt, and that r²SCAN+rVV10 relaxed to zero stress. Its lower part is held, and carries three split water molecules. That potential placed the water, and annealed the slab, and r²SCAN+rVV10 then chose among several forms. Here its cell has 63 O, 28 Hf, 19 H, 2 C and I in all, on 1.19 nm², which makes 0.84 of the added species per nm². This is one patch of 1.2 nm² of one glass, whose sites differ from each other and from other patches'.", "definition": "A binding energy is the energy that takes one electron out of that atom's core shell, with the other electrons relaxed and the nuclei held, as in the main line of an X-ray photoelectron spectrum (XPS). It counts from the clean face's vacuum level, with the substrate's own lines held where they are on the clean face, as spectra are aligned in practice. A measured spectrum counts from the sample's Fermi level, and so lies several eV lower, so it's the distances between the lines here, the substrate's included, that compare with one. A shift is this line less the other, so that a positive one is a higher binding energy. Its initial-state part is the change in the depth of the shell's Kohn–Sham level without a hole, and its final-state part is the rest, which is negative where the hole is better screened. Satellites, multiplets and vibrations are left out.", "method": "Plane-wave PAW DFT in VASP 6.6.1, in r²SCAN, HSE06 and PBEsol, all on that one structure, with a cutoff of 450 eV, real-space projectors, Gaussian smearing of 0.05 eV, the Γ point, and the Coulomb kernel cut off across the vacuum. The PAW files are O, Hf_sv_GW, H, C and I. Each energy is the difference of two self-consistent total energies, with and without the hole (ΔSCF). The hole is spherical and has no spin, and the rest of the core is frozen. The runs have no spin. The electron leaves the slab. Our own classical correction turns the thin slab, with a hole in every cell, into a thick solid with one hole. It treats the hole as a charge in a layered dielectric (after Komsa and Pasquarello, Phys. Rev. Lett. 110, 095505, 2013), whose permittivity is the slab's own answer to a field in r²SCAN. With a hole the bands' fillings are held, with few or no empty bands, so VASP's warnings of too few bands and of their order are expected. The energy is minimised until a step gains under 3 meV, or for at most 16 steps (twice, if those still gain over 30), in PBEsol from the ground state's orbitals, and then in each other functional from the last one's. That aims at the state which grows out of the ground state, though where the hole pulls an empty level down, electrons can drift into it. Charges are Bader's, from critic2, and count the hole's own. They're only a rough guide to a shift, since a hole makes its atom's basin swell, and the border between two atoms of one element moves easily. So a species' gain of Bader electrons overstates what the hole draws from the slab, most of all where its atom is bonded to the surface. A bond here is a distance within about 0.4 Å of the sum of two covalent radii.", "scale": "The calculation gives only differences, so each functional is made to match one measured line of each element, which no shift depends on: I 3d5/2 at 627.56 eV in HI gas (as given by Beach, 1985); C 1s at 290.84 eV in CH4 gas (as given by Wang and Chong, 2025); Hf 4f7/2 at 14.2 eV from the Fermi level in hafnium (as given by the X-Ray Data Booklet), with HSE06 made to match r²SCAN on HfCl4 gas instead; O 1s at 539.9 eV in H2O gas (as given by Ozaki et al., 2016). ", "known_errors": "Our lab check was on OH, water and small molecules on oxides, half of them on TiO₂. r²SCAN missed 14 measured shifts between two lines of one element in one sample by 0.30 eV on average, or 11% of their mean size (HSE06 by 0.31 eV and PBEsol by 0.29 eV), and by 1.1 at most, and had the right sign in 14 of the 14 of 0.2 eV or more. It missed 4 distances between lines of unlike elements by 0.34 eV on average, or 0.16% (HSE06 by 0.26 eV and PBEsol by 0.53 eV), and by 0.5 at most. That met our own marks. It had no case like this one, with such a species on this sort of substrate, so these values' errors may be larger. A transition metal's own line in a compound is less sure: r²SCAN missed 6 measured shifts of Ti, Cr, Fe and Co between gases by 0.45 eV on average, or 18% (HSE06 by 0.30 eV). The scale of Hf is set in a metallic crystal, and carries over to other materials less well. On such scales r²SCAN's binding energies of gases were off from measurements by -0.1 to +0.1 eV for Sn, -1.2 to -0.3 eV for Ti, -1.1 to -0.3 eV for Cr, +0.3 to +0.4 eV for Fe and +0.2 to +0.9 eV for Co (at most 0.3%), and no other element was tested. A distance between such a line and another element's has that error too, and shifts between like compounds should be surer. On the molecules by which we chose the PAW files, r²SCAN's shifts differed on average from those of all-electron PySCF, whose whole core relaxes, by 0.05 eV for I (1%; 3 molecules; 0.32 eV in the final-state part alone), 0.05 eV for C (1%; 10 molecules; 0.03 eV in the final-state part alone), 0.04 eV for Hf (2%; 3 molecules; 0.25 eV in the final-state part alone) and 0.03 eV for O (2%; 8 molecules; 0.05 eV in the final-state part alone). In tests on a few insulators and semiconductors, a line moved by 0.03 eV on average and 0.16 at most with the holes twice as far apart, at the same coverage (21 holes, in PBEsol); by 0.03 eV on average and 0.10 at most with a thicker slab (9 holes, in PBEsol); by 0.01 eV on average and 0.08 at most with a finer k-mesh (15 holes, in PBEsol); by 0.03 eV on average and 0.13 at most with a cutoff of 600 eV and exact projectors (9 holes, in r²SCAN). Between our thin slabs of one compound, the distance of the substrate's own lines from each other varies by up to about 0.4 eV (0.7 in SrTiO₃). No shift of a surface species from a free molecule was checked against measurements, and such a one also has the error of the face's vacuum level. The lines are for this coverage, and include the field of the species in the other cells. In three PBEsol tests outside metals, a quarter of the coverage moved a line by 0.14 to 0.37 eV, or 14 to 27% of the species' change to the vacuum level. A line also depends on its structure: bonds 0.02 Å shorter moved one molecule's Hf 4f by 0.22 eV.", "substrate": {"about": "Its own lines are of a hole on one atom near the clean slab's middle, which is only 6 Å under its outermost atoms, moved by their initial-state shifts to the mean of that element's atoms there.", "binding_energy_eV": {"Hf 4f7/2": {"r²SCAN": 20.53, "HSE06": 20.5, "PBEsol": 20.19}, "O 1s": {"r²SCAN": 534.35, "HSE06": 534.35, "PBEsol": 534.51}}, "standard_deviation_of_those_atoms'_levels_in_r²SCAN_eV": {"Hf": 0.2, "O": 0.3}, "electronic_permittivity_in_the_slab's_middle_in_r²SCAN": 4.4, "change_of_the_vacuum_level_from_the_clean_face's_in_r²SCAN_eV": -0.15}, "lines": [{"line": "I 3d5/2", "atom": "I1", "which_is": "I in EtI, bonded to C, and to Hf of the surface", "atoms_like_it_with_itself": 1, "bond_lengths_ang": {"C": [2.18], "surface Hf": [3.52]}, "height_over_the_clean_face's_outermost_heavy_atom_ang": -0.8, "binding_energy_eV": {"r²SCAN": 625.38, "HSE06": 625.41, "PBEsol": 625.35}, "shifts": [{"from": "free EtI's I bonded to C", "eV": {"r²SCAN": -0.95, "HSE06": -0.95, "PBEsol": -1.05}, "initial-state_part_in_r²SCAN_eV": 0.39, "final-state_part_in_r²SCAN_eV": -1.34}], "in_r²SCAN": {"bader_charge_without_and_with_the_hole_e": [-0.06, 0.42], "species'_gain_of_bader_electrons_with_the_hole": 0.12, "correction_for_the_hole's_images_already_included_eV": 2.75}}, {"line": "C 1s", "atom": "C2", "which_is": "C in EtI, bonded to 2 H, C and I", "atoms_like_it_with_itself": 1, "bond_lengths_ang": {"H": [1.09, 1.09], "C": [1.51], "I": [2.18]}, "height_over_the_clean_face's_outermost_heavy_atom_ang": -0.3, "binding_energy_eV": {"r²SCAN": 290.31, "HSE06": 290.38, "PBEsol": 290.24}, "shifts": [{"from": "free EtI's C bonded to 2 H, C and I", "eV": {"r²SCAN": -1.33, "HSE06": -1.27, "PBEsol": -1.42}, "initial-state_part_in_r²SCAN_eV": -0.05, "final-state_part_in_r²SCAN_eV": -1.28}], "in_r²SCAN": {"bader_charge_without_and_with_the_hole_e": [-0.18, -1.09], "species'_gain_of_bader_electrons_with_the_hole": 0.13, "correction_for_the_hole's_images_already_included_eV": 2.76}}, {"line": "C 1s", "atom": "C3", "which_is": "C in EtI, bonded to 3 H and C", "atoms_like_it_with_itself": 1, "bond_lengths_ang": {"H": [1.09, 1.09, 1.1], "C": [1.51]}, "height_over_the_clean_face's_outermost_heavy_atom_ang": 0.2, "binding_energy_eV": {"r²SCAN": 289.9, "HSE06": 289.92, "PBEsol": 289.82}, "shifts": [{"from": "free EtI's C bonded to 3 H and C", "eV": {"r²SCAN": -1.2, "HSE06": -1.18, "PBEsol": -1.29}, "initial-state_part_in_r²SCAN_eV": -0.11, "final-state_part_in_r²SCAN_eV": -1.09}], "in_r²SCAN": {"bader_charge_without_and_with_the_hole_e": [0.04, -1.09], "species'_gain_of_bader_electrons_with_the_hole": 0.08, "correction_for_the_hole's_images_already_included_eV": 2.89}}, {"line": "Hf 4f7/2", "atom": "Hf4", "which_is": "surface Hf bonded to 6 O, and to I of the species", "atoms_like_it_with_itself": 1, "bond_lengths_ang": {"O": [1.97, 2.06, 2.08, 2.1, 2.19, 2.26], "species I": [3.52]}, "height_over_the_clean_face's_outermost_heavy_atom_ang": -3.3, "binding_energy_eV": {"r²SCAN": 20.76, "HSE06": 20.75, "PBEsol": 20.4}, "shifts": [{"from": "the substrate's own line", "eV": {"r²SCAN": 0.23, "HSE06": 0.25, "PBEsol": 0.21}, "initial-state_part_in_r²SCAN_eV": 0.18, "final-state_part_in_r²SCAN_eV": 0.05}], "in_r²SCAN": {"bader_charge_without_and_with_the_hole_e": [2.59, 2.72], "correction_for_the_hole's_images_already_included_eV": 2.4}}], "agreement_of_the_functionals": {"shifts_whose_sign_they_agree_on": 4, "shifts_whose_sign_they_disagree_on": 0, "their_mean_span": "0.10 eV, or 10% of the shifts' mean size"}, "clean_face's_top_atoms'_binding_energies_in_r²SCAN_eV": ["Hf bonded to 6 O, 3.3 Å deep: 20.79", "Hf bonded to 7 O, 3.3 Å deep: 20.74"], "structure": {"about": "In Å, with z along the outward normal. The atoms with lines are numbered, and the rest of the species and the slab's nearest atoms follow.", "cell_ang": [[11.045, 0.0, 0.0], [-0.301, 10.819, 0.0], [0.0, 0.0, 24.0]], "atoms": ["I1 0.00 0.00 0.00", "C2 1.56 -1.44 0.50", "C3 0.98 -2.72 1.05", "Hf4 -1.42 -2.04 -2.50", "H 0.46 -2.56 2.00", "H 1.80 -3.43 1.23", "H 0.29 -3.19 0.35", "H 2.07 -1.58 -0.45", "H 2.19 -0.90 1.20", "O -2.36 -2.55 -4.15", "O -0.49 -0.48 -3.48", "O 0.60 -2.49 -2.29", "O -2.84 -2.35 -0.98", "O -2.77 -0.31 -2.55", "O -1.10 -4.25 -2.82", "O 3.25 -0.97 -2.57", "H -6.48 -2.36 -0.18", "H -2.94 -3.29 -0.72", "O -5.92 -2.35 -0.96", "Hf 1.44 -1.13 -3.69", "O 2.99 -4.39 -1.80", "Hf -1.67 -4.30 -4.91", "Hf -4.41 -0.87 -1.57", "H -7.69 1.98 -0.03", "O -7.01 1.40 -0.40", "Hf -1.87 0.94 -4.06", "Hf 1.11 -4.42 -2.92", "Hf -6.79 -2.93 -2.91", "O -2.50 -0.37 -5.46", "O 0.64 -2.03 -5.43", "O -4.93 -2.00 -3.14"]}, "run_times": ["the ground state of a slab in VASP, in PBEsol and then r²SCAN and then HSE06, with its answer to a field (113 atoms): 1,996 s on 16 vCPUs (Intel Xeon).", "a core hole of a slab in VASP, in PBEsol and then r²SCAN and then HSE06, 4 runs (113 atoms): 1,315 to 2,026 s each on 16 vCPUs (AMD EPYC)."]}